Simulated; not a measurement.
{"film": "amorphous SrTiO₃", "guest": "Sc", "method": "Plane-wave PAW DFT in our DFT code, at Γ, in fixed periodic cells with one added atom of the guest. Many starts were proposed by a learned potential, and r²SCAN found every structure here, with a cutoff of 330 eV, coarse grids and a held total spin. Energies are single points at those structures, with a free spin and the program's search for lower electronic states, in r²SCAN, r²SCAN+rVV10 and PBEsol at 570 eV, and in HSE06 and DD-PBE0 at 510 eV. (The cutoffs are smooth, and the program's warnings quote their upper ends, 10% higher.) Another method may prefer another site, spin or path than r²SCAN's. DD-PBE0 is PBE0 with 1/ε∞ of exact exchange, here 0.26. A full shell with a wide gap was tested for a magnetic state only in r²SCAN. There is no spin–orbit coupling, and no thermal or zero-point term. A cell's highest filled and lowest empty Kohn–Sham levels are given where they lie at the guest, shifted for its images, which can put them outside the gap.", "cells": "The film is modelled by 6 periodic cells, with no surface, which were chosen from 8 for a low energy and a wide gap. First the learned potential PET-MAD-S 1.6 quenched them from the melt at a median rate of about 60 K/ps, with springs to keep hot anions from pairing. r²SCAN, in an earlier build of our DFT code, then aged each by keeping whichever of over 100 local disturbances lowered it, and r²SCAN+rVV10 relaxed it to zero stress. This record uses 2 of them.", "check_against_measurements": "We found no measured energy of solution or charge level to check these against. Ten ions' bonds in silica, two silicate glasses and As₂Se₃ were a mean of 3.7% from those in X-ray absorption, and mostly too long, which missed our mark of 3%. The measured ions have compensating charges nearby, which these lack, and six are in a glass of another composition.", "known_errors": "Cells scatter by a median 0.14 eV, and in 10 trials another seed's first search moved the stablest energy by a mean of 0.15 eV (each about 6% of a typical one), and at worst by 0.65 eV. In cells four times as large, 9 energies at charge +1 moved by a mean of 0.02 eV (about 1%), 16 at +2 by 0.10 eV (2%), and 10 at higher charges by 0.25 eV (5%), and at worst by 0.53 eV. About a tenth of charged sites have a potential that is centred away from the guest, and can be further off. VASP's r²SCAN, at the same structures, differed from 21 energies of solution by a mean of 0.04 eV (1.5%). A search twice as hard found a site over 0.1 eV lower for 16 of 81 charges, and ended that much higher for 3. Real films have rarer and deeper sites, and other defects, than a few small cells do, and their density may differ.", "film_alone": {"atoms_in_a_cell": {"O": 63, "Sr": 21, "Ti": 21}, "density_g_per_cm3": 4.22, "r²SCAN_permittivity_at_Γ_as_a_median_of_three_cells": {"static": 15.32, "optical": 3.8}, "gap_at_Γ_eV": {"r²SCAN": 3.57, "r²SCAN+rVV10": 3.56, "PBEsol": 3.17, "HSE06": 4.8, "DD-PBE0": 5.67}}, "definitions": "An energy of solution is that of moving one atom from its own crystal (hcp Sc, relaxed in each semilocal method on a dense mesh), or from the vacuum, to the lowest site found in a cell. Any electrons go to or from the middle of that method's gap. A real contact sets another Fermi level, and each eV higher adds the charge × 1 eV, so a negative energy needn't mean that the metal dissolves. A charge is the whole cell's, and needn't be the guest's oxidation state. Its images are corrected by Kumagai and Oba's scheme. Charges from 0 to +3 were tried. A learned potential relaxed over 100 starts in a cell, in its voids and its bonds, and at each charge r²SCAN relaxed the lowest few and some others. In cell 1 r²SCAN also started from low sites found there for Mo, Pt and Tl. In cell 2 r²SCAN also started from low sites found there for Sb, Tl and Y. The guest replaces no atom, so a slow reaction with the film could end lower. A charge has values only if r²SCAN leaves no loose electron, hole or spin in the film in at least half of the cells, though the film's own bonds may take up or give a pair of electrons. A level under 0 or over the gap lies in a band. Two of the film's atoms count as bonded up to 0.33 Å over their covalent radii's sum, unless both are Si, Ge, B or P and they share two or more N, O or C neighbours. A bond is listed as broken or made only if their distance also changes by over 0.5 Å, and a metal's contacts with metals, Si or Ge aren't listed.", "stablest_charge_at_mid-gap": {"r²SCAN": "+3", "r²SCAN+rVV10": "+3", "PBEsol": "+3", "HSE06": "+3", "DD-PBE0": "+3"}, "its_mean_energy_of_solution_eV": {"from_its_crystal": {"r²SCAN": -6.18, "r²SCAN+rVV10": -6.34, "PBEsol": -5.52}, "from_the_free_atom": {"r²SCAN": -10.19, "r²SCAN+rVV10": -10.54, "PBEsol": -10.06, "HSE06": -9.93, "DD-PBE0": -10.0}}, "references'_moments_μB": {"the_free_atom": 1.0, "an_atom_of_its_crystal": {"r²SCAN": 0.7, "r²SCAN+rVV10": 0.7, "PBEsol": 0.0}}, "methods_agree_on": {"the_sign_from_its_crystal": true, "the_sign_from_the_free_atom": true}, "by_charge": {"+3": {"mean_from_its_crystal_eV": {"r²SCAN": -6.18, "r²SCAN+rVV10": -6.34, "PBEsol": -5.52}, "mean_from_the_free_atom_eV": {"r²SCAN": -10.19, "r²SCAN+rVV10": -10.54, "PBEsol": -10.06, "HSE06": -9.93, "DD-PBE0": -10.0}, "r²SCAN_lowest_sites": {"cell 1": {"from_its_crystal_eV": -6.5, "charge_correction_in_that_eV": 0.5, "film's_bonds_changed": {"broken": {"Sr–O": 45, "Ti–O": 13}, "made": {"Sr–O": 41, "Ti–O": 15}}, "neighbours_Å": "O 1.96, O 2.07, O 2.10, O 2.15, O 2.25, O 2.35", "guest's_Bader_charge_e": 2.06, "cell's_moment_μB": 0, "highest_filled_level": {"over_the_film's_valence_edge_eV": -0.59, "share_on_the_guest": 0.02}, "atoms_within_3.6_Å_of_the_guest_xyz": "O 0.08 1.82 0.72; O -1.38 -0.77 1.33; O -1.21 0.19 -1.71; O 1.76 -0.61 1.08; O 1.51 -0.09 -1.66; O 0.09 -2.29 -0.53; Ti 1.54 -2.02 -1.51; Ti -1.09 -0.02 3.05; Sr -0.97 2.91 -1.21; Sr 2.10 1.46 2.17; Sr -2.35 -2.08 -1.33; Ti 0.78 0.29 -3.49"}, "cell 2": {"from_its_crystal_eV": -5.86, "charge_correction_in_that_eV": 0.7, "film's_bonds_changed": {"broken": {"Sr–O": 17, "Ti–O": 1}, "made": {"Sr–O": 17}}, "neighbours_Å": "O 2.01, O 2.02, O 2.08, O 2.10, O 2.12", "guest's_Bader_charge_e": 2.09, "cell's_moment_μB": 0, "atoms_within_3.6_Å_of_the_guest_xyz": "O 0.36 1.97 0.13; O -0.39 -0.60 -1.89; O 0.23 -1.57 1.34; O -2.06 -0.07 0.37; O 2.11 -0.21 0.02; Ti 2.20 -1.75 0.85; O -1.89 2.08 -1.65; Ti -3.00 1.20 -0.59; Ti -0.57 0.69 -3.21; O 1.65 -2.86 -0.67; O 0.54 2.08 -2.80"}}}}, "charges_with_no_value": {"0": "In r²SCAN an electron lies in the film, away from the guest, in most or all of the cells.", "+1": "In r²SCAN an electron lies in the film, away from the guest, in most or all of the cells.", "+2": "In r²SCAN an electron lies in the film, away from the guest, in most or all of the cells."}, "run_times": ["the guest's starting places, by geometry alone, 2 runs: 6 s each on 4 vCPUs (AMD EPYC 9755).", "relaxations with a learned potential, and not DFT, 16 runs (106 atoms): 6 to 23 s each on one shared H100.", "relaxations at each charge, in r²SCAN at the searches' cutoff, in our DFT code, 2 runs (106 atoms): 74 to 81 s each on one H100.", "relaxations at each charge, in r²SCAN at the searches' cutoff, in our DFT code, 3 runs (106 atoms): 1 to 1,015 s each on 4 vCPUs (AMD EPYC 9755).", "relaxations of the film with the guest taken out, in r²SCAN at the searches' cutoff, in our DFT code, 4 runs (105 atoms): 106 to 725 s each on 4 vCPUs (AMD EPYC 9755).", "single points in r²SCAN, with the search for lower states, in our DFT code, 3 runs (105 atoms): 106 to 179 s each on 8 vCPUs (AMD EPYC 9755).", "single points in r²SCAN, then r²SCAN+rVV10, then PBEsol, with the search for lower states, in our DFT code, 4 runs (105 to 106 atoms): 117 to 175 s each on 8 vCPUs (AMD EPYC, AMD EPYC 9755).", "single points in HSE06, then DD-PBE0, with the search for lower states, in our DFT code, 2 runs (105 atoms): 17 to 21 s each on one H200.", "single points in HSE06, then DD-PBE0, with the search for lower states, in our DFT code, 2 runs (106 atoms): 16 to 18 s each on one H100.", "the free atom in r²SCAN, in our DFT code (1 atoms): 70 s on 8 vCPUs (AMD EPYC).", "the free atom in r²SCAN+rVV10, in our DFT code (1 atoms): 98 s on 8 vCPUs (AMD EPYC).", "the free atom in PBEsol, in our DFT code (1 atoms): 54 s on 8 vCPUs (AMD EPYC).", "the free atom in HSE06, in our DFT code (1 atoms): 101 s on 8 vCPUs (AMD EPYC).", "the free atom in DD-PBE0, in our DFT code (1 atoms): 178 s on 8 vCPUs (AMD EPYC 9755).", "the guest's own crystal, relaxed in r²SCAN, in our DFT code (2 atoms): 36 s on 8 vCPUs (AMD EPYC).", "the guest's own crystal, relaxed in r²SCAN+rVV10, in our DFT code (2 atoms): 35 s on 8 vCPUs (AMD EPYC).", "the guest's own crystal, relaxed in PBEsol, in our DFT code (2 atoms): 18 s on 8 vCPUs (AMD EPYC)."]}